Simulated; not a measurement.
{"formula": "Tl2MnCl6", "space_group": "Fm-3m", "property": "electric field gradients and quadrupole couplings", "method": {"name": "r²SCAN+U+rVV10 (U = 1.7 eV on Mn)", "program": "dft", "known_error": "In our tests on 74 crystals, none a known magnet or with a U, 83 quadrupole couplings lay typically 10% from the measured ones, but small ones can be far off, and in four salts with nearly degenerate d orbitals Fe's Mössbauer splittings were mostly 1.6 to 3 times too large."}, "notes": ["The gradients are for atoms at rest. Vzz is the tensor's principal value of largest size. A coupling is the size of eQVzz/h, for the isotope's tabulated quadrupole moment Q (Stone, IAEA, INDC(NDS)-0833, 2021).", "Spin–orbit coupling is left out, which can move the gradients at and beside Tl. In our tests it moved some heavy elements' by next to nothing, and Bi's in Bi₂Se₃ by over half.", "The gradients are those of the magnetic state, whose order, uneven filling of the orbitals or slight distortion can give a site a gradient or an asymmetry that the structure's symmetry forbids. Where it makes a site's atoms differ, the largest is given. An NQR line leaves out the hyperfine field of that order, which would split it.", "The remaining notes are on the crystal's structure and ground state.", "In our tests on five chlorides and bromides, the gap in r²SCAN with a U was up to 1.5 eV too narrow.", "r²SCAN+U+rVV10 can choose the wrong magnetic order, or give one to a crystal that really has none."], "structure": {"cell": {"a": 9.627}, "sites": [["Tl", "8c", 0.25, 0.25, 0.25], ["Mn", "4a", 0, 0, 0], ["Cl", "24e", 0.2374, 0, 0]], "relaxed_in": "r²SCAN+U+rVV10 (U = 1.7 eV on Mn)", "starting_structure": "a calculated one from the Alexandria database"}, "values": {"sites": {"Tl": {"Vzz_1e21_V_per_m2": 0.0}, "Mn": {"Vzz_1e21_V_per_m2": -0.006, "asymmetry": 0.0, "isotope": "55Mn", "quadrupole_coupling_size_MHz": 0.051, "highest_NQR_line_MHz": 0.015}, "Cl": {"Vzz_1e21_V_per_m2": 18.1, "asymmetry": 0.0, "Vzz_axis": "along ⟨100⟩ (towards a neighbouring Mn)", "isotope": "35Cl", "quadrupole_coupling_size_MHz": 35.8, "highest_NQR_line_MHz": 17.9}}}, "ground_state": {"method": "r²SCAN+U+rVV10", "program": "dft", "energy_above_hull_meV_per_atom": 46, "magnetic_order": "antiferromagnetic"}, "notes_on_the_results": {"notes": ["Among the atoms of Cl, Vzz lies along 3 different directions.", "By Löwdin's projections, Cl's p orbital along the axis of Vzz holds 1.61 electrons, and the two across it 1.88 each on average. These counts move charge from anions to cations, so they compare only between sites with like neighbours, and to about 0.03 electron. In our tests such counts followed large changes of a gradient, but not always those of about 10%."]}, "run_times": {"this_property": ["r²SCAN+U+rVV10 single point with electric field gradients (18 atoms, 108 k-points, spin-polarised): 25 s on 16 vCPUs (Intel Xeon).", "r²SCAN+U+rVV10 single point (18 atoms, 108 k-points, spin-polarised): 31 s on 16 vCPUs (Intel Xeon).", "Together these used 15 vCPU-minutes."]}}